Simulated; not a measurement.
{"formula": "Cd8Te7Se", "space_group": "F-43m", "property": "point defect", "of": {"defect": "Se vacancy"}, "method": {"name": "DD-RSH-CAM supercell at one k-point, with the atoms relaxed from where r²SCAN+rVV10 left them after a search in PBEsol, and corrected for its size, with r²SCAN+rVV10's changes of energy in a larger supercell of 128 atoms", "program": "VASP 6.6.1, with our DFT code for the band gap and the permittivities, and pydefect 0.10.1 for the correction", "known_error": "Seven anion vacancies' levels were 0.2 eV from measured ones on average; those tests had no larger supercell and no relaxation in the hybrid."}, "notes": ["Charges from +2 to 0 were calculated, in a supercell of 64 atoms whose images lie 12.9 Å apart. There, at one mean-value k-point, away from Γ, VASP relaxed seven defect structures with PBEsol, and then, with r²SCAN+rVV10, the best at each charge that the defect held. A relaxation stops, often at its first step in the second functional, once it is predicted to gain under 4 meV more in the first or 8 meV in the second, and that gain is counted. One that runs out of steps may have up to 50 meV left. The size correction (after Kumagai and Oba) uses a static permittivity of 10.5.", "The remaining notes are on the crystal's structure and ground state.", "Without spin–orbit coupling, a narrow gap in r²SCAN+rVV10 of a compound of Sb, Te, Hg or Tl can be too wide as well as too narrow.", "With spin–orbit coupling a gap in r²SCAN+rVV10 is usually too narrow, so it needn't be nearer the real one than the gap without."], "caution": "Some of these results are doubtful; see the notes after them.", "structure": {"cell": {"a": 12.931}, "sites": [["Cd", "16e", 0.1254, 0.1254, 0.1254], ["Cd", "16e", 0.6201, 0.6201, 0.6201], ["Te", "4a", 0, 0, 0], ["Te", "24g", 0.5011, 0.25, 0.25], ["Se", "4b", 0.5, 0.5, 0.5]], "relaxed_in": "r²SCAN+rVV10", "starting_structure": "an ordered model of a disordered alloy, made by putting other elements into a structure from the Materials Project or the Crystallography Open Database and relaxing it with the learned potential PET-OMat"}, "values": {"host_band_gap_eV": 1.78, "stable_charges": [2, 0], "further_charges_may_be_stable": true, "transition_levels": [{"charges": "+2/0", "above_valence_band_eV": 1.16, "below_conduction_band_eV": 0.62}]}, "ground_state": {"method": "r²SCAN+rVV10", "program": "our DFT code", "energy_above_hull_meV_per_atom": 7, "magnetic_order": "none"}, "notes_on_the_results": {"notes": ["VASP then relaxed the perfect cell and two of the defect's structures in DD-RSH-CAM, on the same lattice but without dispersion forces. The perfect cell's atoms hardly moved. The valence-band top is the perfect cell's highest level, moved by r²SCAN's step from its k-point to the true top, and the gap of 1.8 eV is DD-RSH-CAM's by our DFT code. These values leave out spin–orbit coupling, which narrows the ground state's gap by 0.25 eV. DD-RSH-CAM's share of exact exchange falls from 100% at short range to 14% at long range, which is the inverse of the crystal's electronic permittivity, and is half way between at 0.4 Å.", "With r²SCAN+rVV10, VASP also relaxed the states that are stable or nearly so in a larger supercell, of 128 atoms whose images lie 18.3 Å apart, and corrected them likewise. That changed their energies by −0.06 eV at +2 and +0.03 eV at 0. DD-RSH-CAM wasn't run in that cell, and its energies at those charges are given the same changes.", "As the Fermi level rises through the gap, the defect's charge goes from +2 to 0. (+2/0) lies 1.16 eV above the valence-band top and 0.62 eV below the conduction-band bottom. It takes more than one electron at once (negative U), and there the charge +1 lies 0.57 eV higher by a hydrogen-like estimate. No negative state was found to be stable in the gap.", "Counting from the valence-band top, the study from r²SCAN+rVV10's energies, in HSE06's gap of 1.4 eV, has (+2/0) at 0.83 eV. That puts (+2/0) 0.56 eV below HSE06's conduction-band bottom.", "At a charge of +2, its 4 nearest Cd (at first 2.69 Å away) move about 0.75 Å outwards. At a charge of 0, its 4 nearest Cd (at first 2.69 Å away) move by up to 0.7 Å outwards and 0.7 Å inwards.", "The defect's own relaxation in DD-RSH-CAM gained 0.03 eV at +2 and 0.04 eV at 0.", "No run was made at a negative charge, since the search stops where PBEsol shows no level of the defect's own for more electrons, so such a state isn't ruled out.", "The remaining notes are on the crystal's structure and ground state.", "The ground state's band edges weren't searched for again with spin–orbit coupling, so its gap with that may be too wide."]}, "run_times": {"this_property": ["Our DFT code, r²SCAN DFPT permittivity and Born charges with their ground state (16 atoms, 4×4×4 k-mesh, 6×6×6 k-mesh for the density and further k-points of its own for the field's response): 2.7 min on 16 vCPUs (AMD EPYC).", "Our DFT code, RPA@r²SCAN dielectric matrix at one q-point with its ground state (16 atoms, 1 k-point, 2,255 empty bands, 100 eV screening cutoff): 1.7 min on 16 vCPUs (AMD EPYC).", "Our DFT code, DD-RSH-CAM single point (16 atoms, 3×3×3 k-mesh): 89 s on 16 vCPUs (AMD EPYC).", "Our DFT code, DD-RSH-CAM's screened stand-in single point with band energies (16 atoms, 3×3×3 k-mesh, bands at 1 k-point): 2.2 min on 16 vCPUs (AMD EPYC).", "Our DFT code, r²SCAN single point, 2 runs (16 atoms): 13 s (16 k-points) and 24 s (4×4×4 k-mesh) on 4 vCPUs (AMD EPYC).", "Our DFT code, r²SCAN single point with band energies, 3 runs (16 atoms): from 15 s (16 k-points, bands at 2 k-points) to 37 s (16 k-points, bands at 22 k-points) on 4 vCPUs (AMD EPYC), summing to 67 s.", "Our DFT code, HSE06 single point with band energies (16 atoms, 3×3×3 k-mesh, bands at 1 k-point): 1.8 min on 16 vCPUs (AMD EPYC).", "Our DFT code, r²SCAN DFPT Γ-point phonons, permittivity and Born charges with their ground state (16 atoms, 4×4×4 k-mesh, 6×6×6 k-mesh for the density and further k-points of its own for the field's response): 3.1 min on 16 vCPUs (AMD EPYC).", "pydefect, finite-size charge corrections, 7 runs: 2 to 3 s each on 4 vCPUs, summing to 15 s.", "Its runs, timed or not, include those on the perfect crystal, and the semilocal search for the defect's structures."]}}